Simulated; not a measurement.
{"formula": "La3TaO7", "space_group": "Cmcm", "property": "refractive index and optical absorption", "method": {"name": "r²SCAN by independent particles, moved to HSE06's gap, without excitons, local fields, phonons or spin–orbit coupling", "program": "dft", "known_error": "In our tests on 54 crystals with direct gaps over 1.2 eV, it missed the refractive index measured below the gap by 3% on average, while Abbe numbers were about a quarter too high, and absorption near the edge was often only half the measured."}, "notes": ["r²SCAN misplaces the f levels of La, so the transitions from or to them are unreliable.", "The onsets share the error of HSE06's gap. In our tests on 35 oxides of early transition metals to which it gave over 4 eV, HSE06's gap was always wider than the measured one, mostly an edge of absorption, by 1.0 eV on average.", "Coordinates of k are in the reciprocal axes of the conventional cell.", "The remaining notes are on the crystal's structure and ground state.", "In a wide-gap oxide of Ti, V, Nb, Ta, Mo or W, the gap in r²SCAN is typically 0 to 15% below the measured edge of absorption, by our tests."], "caution": "The crystal's structure or ground state is in some doubt; see the notes after the results.", "values": {"refractive_index_at_long_wavelengths": 2.05, "electronic_permittivity": 4.2, "refractive_index_at_589_nm": 2.09, "refractive_index_at_589_nm_by_polarisation": {"along a": 2.11, "along b": 2.09, "along c": 2.08}, "birefringence_at_long_wavelengths": 0.021, "birefringence_at_589_nm": 0.023, "abbe_number": 36, "onset_of_direct_absorption_at_1_per_μm_eV": 5.3, "onset_above_band_gap_eV": 0.27, "onset_of_direct_absorption_at_10_per_μm_eV": 5.46, "direct_absorption_at_589_nm_per_μm": 0, "efficiency_of_an_ideal_solar_cell_0.5_μm_thick_by_direct_absorption_percent": 0.0}, "structure": {"cell": {"a": 11.198, "b": 7.58, "c": 7.778}, "sites": [["La", "4a", 0, 0, 0], ["La", "8g", 0.2269, 0.2982, 0.25], ["Ta", "4b", 0, 0.5, 0], ["O", "4c", 0, 0.4375, 0.25], ["O", "8g", 0.1301, 0.0246, 0.25], ["O", "16h", 0.1242, 0.315, 0.533]], "relaxed_in": "r²SCAN", "starting_structure": "a calculated one from the Materials Project"}, "ground_state": {"method": "r²SCAN", "program": "dft", "energy_above_hull_meV_per_atom": 0, "magnetic_order": "none"}, "notes_on_the_results": {"notes": ["Every transition is moved up by 1.01 eV, which makes the least direct gap 5.13 eV, as in HSE06. The band gap in HSE06 is 5.03 eV, and without phonons nothing is absorbed between the two.", "The transition across r²SCAN's least direct gap, at a point near k = (0.67, 0, 0), is forbidden or nearly so: its Kane energy 2|p|²/m is under 0.01 eV. The first transition at that point whose mean Kane energy is 1 eV or more lies 1.06 eV higher.", "The polarisations' onsets lie close together: their spread, from where one reaches 1 per μm to where all do, is 0.06 eV.", "Up to 12 eV, the mean ε₂, smoothed, has peaks of 5.7 at 6.9 eV and 6.0 at 10.9 eV.", "The remaining notes are on the crystal's structure and ground state.", "Learned potentials relaxed some other structures of this formula and put them higher, and DFT didn't calculate them, so one may still be lower."]}, "run_times": {"this_property": ["HSE06 single point with band energies (22 atoms, 3×3×3 k-mesh, bands at 4 k-points): 1.9 min on 16 vCPUs (AMD EPYC).", "r²SCAN single point with independent-particle optics, 2 runs (22 atoms, 48 k-points): 20 s (1 k-point for the optics, 122 empty bands) and 8.6 min (152 empty bands) on 4 vCPUs (AMD EPYC).", "Together these used 66 vCPU-minutes."]}}